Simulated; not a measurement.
{"formula": "SrYCuSeS2", "space_group": "Cmcm", "property": "quasiparticle band gap", "method": {"name": "G₀W₀ from r²SCAN with the DFT code's correction for the incomplete basis, without phonons or spin–orbit coupling, but for the values that name the coupling", "program": "The DFT code, with the basis correction from", "known_error": "In our tests on 40 compounds of Cu, G₀W₀ from r²SCAN with the basis correction and the self-energy's diagonal alone missed 26 measured band gaps by 0.3 eV on average (by 14% in the median) and by 0.8 at worst, and was too wide in 6 and too narrow in 20. It lay from 0.19 eV below to 0.78 eV above the 14 measured optical gaps, which excitons can lower, and differed from them by 7% in the median. Spin–orbit coupling was included in those tests."}, "notes": ["For the gap with spin–orbit coupling, each band edge is moved as the coupling moves it in r²SCAN.", "Excitons absorb light below this gap: by some tens of meV in a covalent semiconductor, by up to several tenths of an eV in an oxide, and by 1 to 4 eV where molecular ions or separate groups, such as NO₂⁻ or VO₄³⁻, hold them.", "Coordinates of k are in the reciprocal axes of the conventional cell."], "values": {"band_gap_eV": 2.57, "gap_type": "indirect", "valence_top_at": "Γ", "conduction_bottom_at": "zone-boundary point k = (0, 1, 0)", "least_direct_gap_eV": 2.67, "least_direct_gap_at": "zone-boundary point k = (0, 1, 0)", "numerical_error_eV": 0.25, "quasiparticle_weight_at_valence_top": 0.74, "quasiparticle_weight_at_conduction_bottom": 0.79, "gap_between_the_same_states_in_r²SCAN_eV": 1.49, "gap_between_the_same_states_with_bare_exchange_eV": 9.6, "band_gap_with_spin_orbit_eV": 2.55, "least_direct_gap_with_spin_orbit_eV": 2.66}, "structure": {"cell": {"a": 3.974, "b": 13.28, "c": 10.52}, "sites": [["Sr", "4c", 0, 0.2379, 0.25], ["Y", "4a", 0, 0, 0], ["Cu", "4c", 0, 0.5276, 0.25], ["Se", "4c", 0, 0.9156, 0.25], ["S", "8f", 0, 0.3689, 0.5734]], "relaxed_in": "r²SCAN", "starting_structure": "a calculated one from the Open Quantum Materials Database"}, "ground_state": {"method": "r²SCAN", "program": "dft", "energy_above_hull_meV_per_atom": 16, "band_gap_eV": 1.49, "magnetic_order": "none"}, "notes_on_the_results": {"notes": ["On 48 k-points, with the screening and the empty bands cut off at 100 eV, G₀W₀'s gap is an unconverged 2.14 eV between the final edge states. Extrapolating the mesh, from 24 and 48 points, changes that by +0.01 eV. The DFT code's own correction for the incomplete basis, taken from two further runs on that finer mesh, one without it and one with it and with the program's own choice of bands and screening cutoff, changes it by +0.42 eV. The numerical error is about ±0.25 eV, mostly from the basis. The basis's share of that error isn't measured for this crystal, but is taken as 40% of the correction, and at least 0.25 eV.", "The compact d levels of Cu converge very slowly with the basis in GW, so where they form a band edge, the gap rests on the DFT code's correction for that basis, and may be off by a few tenths of an eV.", "Spin–orbit coupling changes r²SCAN's gap by under 0.02 eV.", "As is usual, this G₀W₀ takes only the self-energy's diagonal, and linearises the quasiparticle equation. The weights Z are from the runs without the basis correction.", "The DFT code gives the quasiparticle levels and their correction for the basis, and our own scripts extrapolate them in k-points and interpolate them onto a denser mesh of k-points."]}, "run_times": {"this_property": ["G₀W₀@r²SCAN quasiparticle energies with their ground state, 2 runs (12 atoms, 698 bands, 100 eV screening cutoff): 34 s (24 k-points) and 88 s (48 k-points) on 16 vCPUs (Intel Xeon).", "r²SCAN single point with band energies (12 atoms, 48 k-points, bands at 11 k-points): 25 s on 4 vCPUs (Intel Xeon).", "G₀W₀@r²SCAN quasiparticle energies without the basis correction, with their ground state (12 atoms, 48 k-points, 698 bands, 100 eV screening cutoff): 6.8 min on 4 vCPUs (Intel Xeon).", "G₀W₀@r²SCAN quasiparticle energies with the basis correction, with their ground state (12 atoms, 48 k-points, 421 bands, 100 eV screening cutoff): 5.6 min on 4 vCPUs (Intel Xeon).", "r²SCAN+SOC single point with band energies (12 atoms, 48 k-points, with a search for the band edges over many further k-points): 41 s on 16 vCPUs (Intel Xeon).", "Together these used 95 vCPU-minutes."]}}